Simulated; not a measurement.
{"formula": "Hf3Zr3TaN8", "space_group": "R-3m", "property": "relaxed structure and formation energy", "method": {"name": "r²SCAN", "program": "dft", "known_error": "On compounds other than oxides and halides in our tests, it missed measured formation enthalpies by 0.06 eV per atom and volumes by 1.6% on average. Its competing phases and elements may have used any of our builds. Put on one zero, their energies agreed within 0.13 meV per atom in nine of ten, but about one magnetic run in fifty ended in another state."}, "notes": ["A learned potential took the relaxation's first steps, and DFT finished it. No distortion of lower symmetry was looked for, except any that an order of spins or orbitals brings, so the crystal may be unstable against one.", "The values with spin–orbit coupling rest on a further run, with no atom moved. All the others leave it out.", "The hull is built from a list of measured and predicted phases of these elements, in the same method. Most of those were relaxed by a learned potential and then loosely by DFT, which in a few left the potential's cell as it was.", "In our tests the cohesive energies of 22 transition metals missed by 0.4 eV per atom on average, and a compound carries its elements' errors in proportion.", "The states at the Fermi level are averaged over about 0.1 eV.", "A label such as N1 counts that element's sites, in the structure's order.", "The formation energy is relative to hcp Hf, ω-Zr (lower in r²SCAN than its usual form), bcc Ta and N₂ molecules.", "Our list of phases has no other structure of this formula, so none was compared."], "structure": {"cell": {"a": 6.373, "c": 15.687}, "sites": [["Hf", "9d", 0.5, 0, 0.5], ["Zr", "9e", 0.5, 0, 0], ["Ta", "3b", 0, 0, 0.5], ["N", "6c", 0, 0, 0.2465], ["N", "18h", 0.1596, 0.8404, 0.5771]], "relaxed_in": "r²SCAN", "before_relaxation": {"source": "a calculated one from the Alexandria database", "space_group": "R-3m", "cell": {"a": 6.401, "c": 15.755}, "sites": [["Hf", "9d", 0.5, 0, 0.5], ["Zr", "9e", 0.5, 0, 0], ["Ta", "3b", 0, 0, 0.5], ["N", "6c", 0, 0, 0.2459], ["N", "18h", 0.161, 0.839, 0.5769]]}}, "values": {"formation_energy_eV_per_atom": -1.802, "energy_above_hull_meV_per_atom": 35, "cohesive_energy_eV_per_atom": 7.3, "band_gap_eV": 0.0, "states_at_fermi_level_per_eV_per_atom": 0.24, "unenhanced_sommerfeld_coefficient_mJ_per_K2_per_mol_of_atoms": 0.57, "density_g_per_cm3": 9.95, "volume_Å3_per_atom": 12.26, "magnetic_order": "none", "formation_energy_with_spin_orbit_eV_per_atom": -1.798, "band_gap_with_spin_orbit_eV": 0.0, "states_at_fermi_level_with_spin_orbit_per_eV_per_atom": 0.24, "dimensions_of_bonding": 3, "is_polar": false, "nearest_neighbours_Å": {"Ta–N": 2.14, "Hf–N": 2.23, "Zr–N": 2.29}, "neighbours": {"Hf": "6 N (2 at 2.23 and 4 at 2.24 Å), 4 Hf at 3.19 Å, 2 Ta at 3.19 Å and 4 Zr at 3.20 Å [HfN₆ octahedron, angles 84 to 96°]", "Zr": "6 N at 2.29 Å, 4 Zr at 3.19 Å, 4 Hf at 3.20 Å and 2 Ta at 3.20 Å [ZrN₆ octahedron, angles 84 to 96°]", "Ta": "6 N at 2.14 Å, 6 Hf at 3.19 Å and 6 Zr at 3.20 Å [TaN₆ octahedron]", "N1": "3 Hf at 2.23 Å and 3 Zr at 2.29 Å", "N2": "1 Ta at 2.14 Å, 2 Hf at 2.24 Å and 2 Zr at 2.29 Å"}, "lowest_mixture_of_other_formulas": [{"formula": "Hf3N4", "space_group": "Pnma", "share_of_atoms": 0.467, "formation_energy_eV_per_atom": -1.873, "structure_is_from": "the Materials Project"}, {"formula": "ZrN", "space_group": "P6_3/mmc", "share_of_atoms": 0.4, "formation_energy_eV_per_atom": -1.953, "structure_is_from": "our own calculations"}, {"formula": "TaN", "space_group": "P-62m", "share_of_atoms": 0.133, "formation_energy_eV_per_atom": -1.359, "structure_is_from": "the Materials Project"}], "energy_above_that_mixture_meV_per_atom": 35}, "notes_on_the_results": {"notes": ["Through its 6 N, Hf shares edges with 4 Hf, 4 Zr and 2 Ta, and corners with 6 Zr. Through its 6 N, Zr shares edges with 4 Hf, 4 Zr and 2 Ta, and corners with 6 Hf. Through its 6 N, Ta shares edges with 6 Hf and 6 Zr.", "The ZrN in the mixture lies 16 meV per atom below a measured form, which is in space group Fm-3m (COD 1538058).", "No lower state came from starting with parallel spins."]}, "run_times": {"relaxation_and_ground_state": ["The learned potential PET-MAD, first guess at the structure, which DFT may not use (15 atoms): 14 s on 4 vCPUs (AMD EPYC).", "r²SCAN single point, 5 runs (15 atoms): from 17 s (6×6×6 k-mesh, light settings) to 26 s (8×8×8 k-mesh) on 4 vCPUs (AMD EPYC), summing to 1.7 min.", "r²SCAN relaxation (15 atoms, 6×6×6 k-mesh, 5 steps): 10 s on 16 vCPUs (AMD EPYC).", "r²SCAN single point with band energies (15 atoms, 6×6×6 k-mesh, bands at 162 k-points): 14 s on 16 vCPUs (AMD EPYC).", "r²SCAN single point with density of states (15 atoms, 5×5×5 k-mesh, 10×10×10 k-mesh for the density of states): 10 s on 16 vCPUs (AMD EPYC).", "r²SCAN+SOC single point with density of states (15 atoms, 5×5×5 k-mesh, 10×10×10 k-mesh for the density of states): 39 s on 16 vCPUs (AMD EPYC).", "Together these used 27 vCPU-minutes."]}}